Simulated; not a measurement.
{"reaction": "[WO₂Cl(OH)₃]²⁻ + H⁺ + e⁻ ⇌ [WOCl(OH)₄]²⁻", "what": "Reduction of W(VI) with 1 × chloride, at a net charge of −2, to W(V), with a proton for each electron", "ligand": {"name": "chloride", "as_a_neutral_molecule": "HCl", "SMILES_without_its_movable_protons,_and_with_its_donors_numbered": "[Cl-:1]"}, "about": "An equilibrium in water at 25 °C and infinite dilution, of the sort that decides what wet etches, cleans and polishes dissolve and keep in solution. A complex here has one central atom, and is given in its lowest form found, with whatever number of bound waters that has. Ions and ligands are crossed to fill series, so many of these species would really precipitate, polymerise or react further, or form too slowly to be seen, and none of that is considered.", "series": ["Reduction of M(VI) with 1 × chloride, at a net charge of −2, to M(V), with a proton for each electron", "Reduction of W(VI) with 1 × L, at a net charge of −2, to W(V), with a proton for each electron", "Reduction of W(VI) with n × chloride, at a net charge of −2, to W(V), with a proton for each electron", "Reduction of W(VI) with 1 × chloride, at a net charge of q, to W(V), with a proton for each electron"], "method": {"solvent": "There are two models of the water, both inside a continuum. The fuller one gives each solute 12 explicit outer waters, beyond any that are bound to its centre. The other has no outer waters. The continuum has no hydrogen bonds, and hydrates small or highly charged ions too weakly, so without outer waters a reaction that neutralises charge is often too favourable by many powers of ten.", "structures": "The learned potential OrbMol-v2, with a cheap continuum and corrections from DFT, searched the number of bound waters, the donors, the protons' places, the shape and the conformation. The lowest forms were then relaxed in B3LYP-D4 by PySCF, in C-PCM water with SMD's radii, with def2-SVP on H to F, def2-TZVP on heavier atoms (less the main groups' f functions), and diffuse functions on N, chalcogens and halogens. They were ranked by their free energy in ωB97M-V, the main method, less 8 kJ/mol for each bound water, which is our estimate of its gain from outer waters. The lowest was given outer waters, as were any close second and any likely form with one or two more bound waters, which may last only among outer ones. The lowest of those was then taken, by that method and the potential's vibrations, or by DFT's own where those were in doubt. It's used in every method. The model with no outer waters uses the form from which that cluster was begun, which needn't be its own lowest. Except under its clusters, a species is described below as it is with no outer waters.", "outer_waters": "The learned potential searched about 250 arrangements of the outer waters on that form, and B3LYP-D4 relaxed the whole of the likeliest cluster in which the solute keeps its protons and ligands. Its vibrations are from one-sided differences of DFT's forces, less the potential's estimate of their anharmonic error. A solute X has the chemical potential of X(H₂O)₁₂, less that of (H₂O)₁₂ at a twelfth of the liquid's concentration. One minimum so stands for the liquid's many arrangements. Bound waters may come off as it relaxes, which leaves more than 12 outer ones, and those further ones are subtracted at water's own chemical potential. The solute's conformation isn't searched again among the waters, so it may keep an inner hydrogen bond that they would really open. A free ligand, or an ion with only water's ligands, usually has the mean of two or three independent searches. Any CCSD(T) value with outer waters is ωB97M-V's, plus what CCSD(T) changes in the reaction without them, in which each proton is for this counted as H₃O⁺ less H₂O. There is none if a species has another form among the waters.", "free_energies": "All methods share the terms for nuclear motion: a rigid rotor with B3LYP-D4's unscaled harmonic vibrations, from differences of its forces, with Grimme's free-rotor entropy for modes under about 100 cm⁻¹. Small imaginary wavenumbers, which waters' nearly free turns often give, count as real. The terms include the spin's multiplicity and the symmetry number, which for a complex and its clusters is that of its donors on the nearest ideal polyhedron, halved if it's chiral and its ligand isn't. A linear complex has the whole molecule's, if that is larger. Other forms, conformers and orbital degeneracy aren't counted. Solutes are at 1 mol/L, and water is the pure liquid.", "stand_ins": "So it searched again, with a closed-shell element standing in for the centre, for the forms and outer waters of [WO₂Cl(OH)₃]²⁻, and for the forms and outer waters of [WOCl(OH)₄]²⁻. DFT relaxed both results with the real element, and the second was taken if it was clearly lower or a new form.", "energies": "Final energies are single points by PySCF, in the def2-TZVPD basis with density fitting, in SMD's continuum of water at 25 °C, with SMD18's radii for Br and I and at least 2 Å for each metal. Elements past Kr have def2's scalar-relativistic core potentials, and there is no other relativity, no spin–orbit coupling and no counterpoise correction. The second continuum is C-PCM, with 1.2 times the van der Waals radii (1.32 Å for H, and at least 2.4 Å for metals) and no surface tensions. The values in a vacuum are on the same structures. There most ions with two or more negative charges don't bind their last electrons, which only the basis holds in. Open shells are unrestricted. Several fillings of the centre's open shell were tried where its levels lie close.", "water": "With outer waters, a water molecule's chemical potential is the step from (H₂O)₁₂ to (H₂O)₁₃, by the means of about 16 searches of each. Without them, it's that of one molecule in the continuum, at 55.34 mol/L.", "electrons": "The electron is at the standard hydrogen electrode, with H₂ gas at 1 bar calculated in the same method.", "properties": "Charges, spins and Wiberg's bond orders are of ωB97M-V's orbitals in SMD, in intrinsic atomic orbitals that are built on the free atoms' Hartree–Fock orbitals. The frontier levels are that calculation's too, where the lowest empty one is often a diffuse state, and the dipole is about the centre of mass.", "tests": "Of 464 species that were searched again with twice the starts, 13 came out over 14 kJ/mol lower with outer waters, which is 2.5 powers of ten in a constant, and 13 as much higher. The largest fall was 25 kJ/mol. Of 925 searches of outer waters on ions that had several, 1 ended over 25 kJ/mol above their middle one, or the lower of two. Such a stray is left out, but wouldn't be noticed in a complex with a ligand, which nearly always has only one. In 189 reactions with no outer waters, ωB97M-V/def2-QZVPPD was 2.9 kJ/mol from the main method on average (4.2% of their free energies' mean size). In 189 reactions with no outer waters, ωB97M-V by Psi4 was 0.9 kJ/mol from the main method on average (1.3% of their free energies' mean size).", "runs": "The runs below include those on rival forms, whose warnings needn't apply to the forms that are used."}, "no_value_with_outer_waters": "No cluster of [WO₂Cl(OH)₃]²⁻ lasted in DFT: in 5 attempts, a ligand came off the centre.", "results": [{"model": "with no outer waters", "equation": "[WO₂Cl(OH)₃]²⁻ + H⁺ + e⁻ ⇌ [WOCl(OH)₄]²⁻", "known_error": "Against 76 potentials that were measured, or follow from measured constants, ωB97M-V's values with no outer waters were 0.47 V off on average (83% of their mean size), with a mean error of +0.43. The other methods' average misses were: PBE0-D3(BJ) 0.36, r²SCAN-D4 0.27, LC-ωPBE-D3(BJ) 0.44, CCSD(T) 0.29 (on 12). Between like-charged cases that differ only in the ion or the ligand, the 104 changes were off by 29% of their measured mean size, and 99% of the 83 of 0.2 V or more had the right sign. Within one oxidation state, the 46 changes were off by 18% of their measured mean size, and 100% of the 35 of 0.2 V or more had the right sign. The check of ωB97M-V, whose marks were 0.3 V, 50% and 85%, was missed. For the 2 with this case's charges, the mean error was −0.19. For the 6 with this ligand, the mean error was +0.51, with a standard deviation of 0.38. Too few have this ion to give an error for those.", "standard potential against the hydrogen electrode, in V": {"ωB97M-V": -0.54, "PBE0-D3(BJ)": -0.67, "r²SCAN-D4": -0.94, "LC-ωPBE-D3(BJ)": -0.46}, "agreement": "The 4 methods agree in sign, and span 0.48, or 89% of ωB97M-V's value. They share the structures and the model of the water, whose errors aren't in that spread.", "in_another_continuum": {"ωB97M-V in C-PCM": -0.65}}], "change_per_unit_of_pH_V": -0.059, "free_energy's_parts_kJ_per_mol, with H₂ as the reductant": {"ωB97M-V energy in a vacuum": 60.6, "ωB97M-V SMD solvation": -28.9, "B3LYP-D4 nuclear motion, with spin and symmetry": 20.5, "total with no outer waters": 52.1}, "species": [{"species": "[WO₂Cl(OH)₃]²⁻", "spin": "singlet", "coordination_number": 6, "shape": "distorted octahedral", "opposite_each_other": ["Cl and O", "O and OH", "OH and OH"], "bonds_to_the_centre": [{"donor": "Cl", "B3LYP-D4_lengths_Å": [2.899], "ωB97M-V_bond_orders": [0.21]}, {"donor": "O", "B3LYP-D4_lengths_Å": [1.744, 1.767], "ωB97M-V_bond_orders": [1.6, 1.52]}, {"donor": "OH", "B3LYP-D4_lengths_Å": [1.982, 1.994, 2.044], "ωB97M-V_bond_orders": [0.68, 0.67, 0.56]}], "ωB97M-V_charges_e": {"W": 2.02, "Cl": -0.8, "OH, on average": -0.54, "O, on average": -0.8}, "most_positive_proton": {"on": "O", "ωB97M-V_charge_e": 0.386, "B3LYP-D4_bond_length_Å": 0.969}, "ωB97M-V_levels_eV": {"highest filled": -9.392, "lowest empty": 0.913}, "ωB97M-V_dipole_D": 3.25, "ωB97M-V_SMD_solvation_energy_kJ_per_mol": -834.6, "B3LYP-D4_zero_point_energy_kJ_per_mol": 120.1, "symmetry_number": 1, "searched": {"relaxations by the learned potential": 528, "constitutions ranked by DFT": 19, "forms that DFT began to relax": 13}, "other_forms": [{"form": "[WO₃Cl(OH)]²⁻", "spin": "singlet", "shape": "trigonal bipyramidal", "donors": {"Cl": 1, "OH": 1, "O": 3}, "free_energy_above_it_with_no_outer_waters_kJ_per_mol": {"ωB97M-V": 9.4, "PBE0-D3(BJ)": 5.0, "r²SCAN-D4": 12.1, "LC-ωPBE-D3(BJ)": 8.8}}], "B3LYP-D4_harmonic_wavenumbers_cm⁻¹": "85 126 143 154 207 227 247 269 298 325 337 372 422 464 524 569 683 740 794 846 927 3742 3778 3800", "B3LYP-D4_atoms_Å": "W 0.000 0.000 0.000; Cl -2.522 1.178 0.809; O 0.460 0.082 1.938; O -1.132 -1.577 0.642; O 1.313 -0.948 -0.647; O -1.098 -0.021 -1.650; O 0.544 1.676 -0.131; H 0.147 -0.703 2.410; H -1.958 0.409 -1.510; H -1.970 -1.296 1.040"}, {"species": "[WOCl(OH)₄]²⁻", "spin": "doublet", "spins_tried": ["doublet"], "ωB97M-V_⟨S²⟩": 0.755, "coordination_number": 6, "shape": "octahedral", "opposite_each_other": ["Cl and OH", "O and OH", "OH and OH"], "bonds_to_the_centre": [{"donor": "Cl", "B3LYP-D4_lengths_Å": [2.575], "ωB97M-V_bond_orders": [0.43]}, {"donor": "O", "B3LYP-D4_lengths_Å": [1.758], "ωB97M-V_bond_orders": [1.62]}, {"donor": "OH", "B3LYP-D4_lengths_Å": [1.982, 2.024, 2.073, 2.078], "ωB97M-V_bond_orders": [0.69, 0.61, 0.53, 0.56]}], "ωB97M-V_charges_e": {"W": 1.82, "Cl": -0.68, "OH, on average": -0.58, "O": -0.81}, "ωB97M-V_spin_on_the_centre": 0.95, "most_positive_proton": {"on": "O", "ωB97M-V_charge_e": 0.382, "B3LYP-D4_bond_length_Å": 0.971}, "ωB97M-V_levels_eV": {"highest filled": -7.011, "lowest empty": 0.869}, "ωB97M-V_dipole_D": 2.95, "ωB97M-V_SMD_solvation_energy_kJ_per_mol": -863.6, "B3LYP-D4_zero_point_energy_kJ_per_mol": 143.1, "symmetry_number": 1, "searched": {"relaxations by the learned potential": 264, "constitutions ranked by DFT": 13, "forms that DFT began to relax": 14}, "other_forms": [{"form": "[WO₂Cl(OH)₂]²⁻", "spin": "doublet", "shape": "trigonal bipyramidal", "donors": {"Cl": 1, "OH": 2, "O": 2}, "free_energy_above_it_with_no_outer_waters_kJ_per_mol": {"ωB97M-V": 15.9, "PBE0-D3(BJ)": 7.4, "r²SCAN-D4": 12.2, "LC-ωPBE-D3(BJ)": 16.8}}], "B3LYP-D4_harmonic_wavenumbers_cm⁻¹": "95 121 139 162 184 196 205 230 235 250 262 283 326 397 424 456 514 559 626 702 745 774 876 3752 3771 3819 3822", "B3LYP-D4_atoms_Å": "W 0.000 0.000 0.000; Cl 1.035 1.592 1.740; O -0.440 -1.127 -1.570; O -0.984 -0.681 1.289; O 1.635 -1.182 0.165; O -1.575 1.250 -0.524; O 1.083 1.259 -1.240; H -1.205 -0.785 -2.061; H 2.320 -0.819 0.747; H -1.263 1.953 -1.110; H 1.428 2.060 -0.824", "its_clusters_with_outer_waters": [{"hydrogen_bonds_given_to_the_outer_waters": 3, "hydrogen_bonds_taken_from_them": 9, "ωB97M-V_charge_on_them_e": -0.56, "B3LYP-D4_bonds_to_the_centre_Å": {"Cl": [2.62], "O": [1.758], "OH": [1.975, 2.005, 2.051, 2.098]}, "ωB97M-V_chemical_potential_less_that_with_no_outer_waters_kJ_per_mol": -24.6}], "the_first_cluster's_B3LYP-D4_atoms_Å": "W 0.000 0.000 0.000; Cl 1.442 2.182 0.153; O -1.029 -1.661 -0.292; O -0.426 0.358 1.668; O 1.597 -1.172 0.313; O -1.616 0.942 -0.841; O 0.747 0.079 -1.959; H -1.955 -1.493 -0.529; H 2.470 -0.734 0.254; H -1.494 1.887 -1.049; H 0.461 0.834 -2.507; O -0.178 -1.725 -3.711; H 0.374 -1.663 -4.505; H 0.238 -1.102 -3.047; O -0.793 3.627 -1.532; H -0.013 3.461 -0.962; H -1.113 4.510 -1.296; O -2.334 0.119 -3.366; H -1.705 -0.599 -3.588; H -2.119 0.343 -2.425; O -2.880 -3.224 2.247; H -2.918 -2.240 2.349; H -3.493 -3.563 2.915; O -0.336 2.107 -3.847; H -0.527 2.751 -3.133; H -1.096 1.486 -3.819; O 3.255 -0.444 -2.655; H 2.303 -0.235 -2.416; H 3.478 0.174 -3.366; O -2.953 -0.483 2.477; H -3.445 -0.182 1.676; H -2.032 -0.190 2.292; O -4.053 0.367 0.085; H -3.162 0.632 -0.283; H -4.556 1.192 0.153; O 2.509 -5.402 1.293; H 3.265 -5.941 1.017; H 2.374 -4.759 0.550; O -0.404 -3.802 -1.885; H -0.290 -3.250 -2.690; H -0.669 -3.121 -1.221; O 4.078 0.301 -0.141; H 3.919 0.055 -1.085; H 3.505 1.080 -0.011; O 2.120 -3.610 -0.725; H 1.941 -2.716 -0.328; H 1.281 -3.810 -1.201"}], "run_times": ["a search by a learned potential (OrbMol-v2, with a cheap continuum), with single points by B3LYP-D4 in C-PCM water in PySCF, 2 runs (3 to 13 atoms): 18 to 124 s each on 8 vCPUs (AMD EPYC).", "relaxation of the likeliest forms by B3LYP-D4 in C-PCM water, in PySCF, 5 runs (10 to 13 atoms): 45 to 385 s each on 8 vCPUs (AMD EPYC).", "a search by a learned potential (OrbMol-v2, with a cheap continuum), with single points and forces by B3LYP-D4 in C-PCM water in PySCF, 2 runs (13 to 14 atoms): 114 to 283 s each on 8 vCPUs (AMD EPYC, Intel Xeon).", "a search by a learned potential (OrbMol-v2, with a cheap continuum and a closed-shell stand-in for the centre), with single points by B3LYP-D4 in C-PCM water in PySCF (13 atoms): 92 s on 8 vCPUs (AMD EPYC).", "a search by a learned potential (OrbMol-v2, with a cheap continuum and a closed-shell stand-in for the centre), with single points and forces by B3LYP-D4 in C-PCM water in PySCF, 2 runs (13 to 14 atoms): 140 to 214 s each on 8 vCPUs (AMD EPYC, Intel Xeon).", "relaxation of the likeliest forms by B3LYP-D4 in C-PCM water, in PySCF (3 atoms): 17 s on 4 vCPUs (AMD EPYC).", "vibrations by B3LYP-D4 in C-PCM water, in PySCF, 5 runs (2 to 10 atoms): 5 to 274 s each on 4 vCPUs (AMD EPYC).", "def2-TZVPD single points in PySCF, in four functionals in SMD water, and in ωB97M-V also in C-PCM and a vacuum, 7 runs (2 to 11 atoms): 5 to 364 s each on 4 vCPUs (AMD EPYC).", "a search for forms with more bound waters by a learned potential (OrbMol-v2, with a cheap continuum), with single points by B3LYP-D4 in C-PCM water in PySCF (13 atoms): 32 s on 8 vCPUs (AMD EPYC).", "a search of outer waters by a learned potential (OrbMol-v2, with a cheap continuum), 2 runs (46 to 47 atoms): 826 to 860 s each on 32 vCPUs (AMD EPYC).", "relaxation with outer waters by B3LYP-D4 in C-PCM water, in PySCF, 4 runs (46 to 47 atoms): 1,153 to 2,301 s each on 16 vCPUs (AMD EPYC, Intel Xeon).", "a search of outer waters by a learned potential (OrbMol-v2, with a cheap continuum), with a closed-shell stand-in for the centre, 2 runs (46 to 47 atoms): 1,397 to 1,461 s each on 32 vCPUs (AMD EPYC).", "vibrations by B3LYP-D4 in C-PCM water, in PySCF (11 atoms): 132 s on 16 vCPUs (AMD EPYC).", "vibrations with outer waters by B3LYP-D4 in C-PCM water, in PySCF, 2 runs (47 atoms): 1,977 to 2,039 s each on 32 vCPUs (AMD EPYC).", "def2-TZVPD single points in PySCF, in three functionals in SMD water (47 atoms): 1,266 s on 16 vCPUs (Intel Xeon).", "relaxation by B3LYP-D4 in C-PCM water, in PySCF (2 atoms): 17 s on 4 vCPUs (AMD EPYC)."]}